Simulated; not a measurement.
{"formula": "CsTaVS5", "space_group": "P-1", "property": "band gap", "method": {"name": "HSE06, without phonons or spin–orbit coupling, but for the values that name the coupling", "program": "dft", "known_error": "In our tests on 44 magnetic insulators of 3d metals, HSE06 missed the measured gap, mostly an edge of absorption, by 0.7 eV on average, and was usually too wide."}, "notes": ["Whether the gap is direct is judged in the zone of the magnetic cell, which is twice as large as the crystal's primitive cell and folds its bands.", "HSE06 can open a false gap in a magnetic chalcogenide, pnictide or intermetallic compound of V, Cr, Fe, Co or Ni that is really a metal, or make a real gap far too wide: in one of our tests three times the measured one.", "That is with the moments along c, and is only an estimate, since a magnet's band edges may be other states in the two methods.", "The remaining notes are on the crystal's structure and ground state.", "r²SCAN+rVV10 can choose the wrong magnetic order, or give one to a crystal that really has none."], "caution": "The crystal's structure or ground state is in some doubt; see the notes after the results.", "values": {"band_gap_eV": 1.43, "gap_type": "indirect", "least_direct_gap_eV": 1.46, "band_gap_with_spin_orbit_eV": 1.43}, "structure": {"cell": {"a": 7.125, "b": 7.552, "c": 8.992, "alpha": 64.34, "beta": 88.41, "gamma": 71.71}, "sites": [["Cs", "2i", 0.0981, 0.1672, 0.1812], ["Ta", "2i", 0.2574, 0.4647, 0.499], ["V", "2i", 0.4904, 0.5304, 0.1496], ["S", "2i", 0.0815, 0.2474, 0.5275], ["S", "2i", 0.187, 0.6799, 0.2007], ["S", "2i", 0.2726, 0.3624, 0.7974], ["S", "2i", 0.4234, 0.7213, 0.5285], ["S", "2i", 0.4289, 0.7605, 0.877]], "relaxed_in": "r²SCAN+rVV10", "starting_structure": "a calculated one from the Open Quantum Materials Database"}, "ground_state": {"method": "r²SCAN+rVV10", "program": "dft", "energy_above_hull_meV_per_atom": 50, "band_gap_eV": 0.5, "band_gap_with_spin_orbit_eV": 0.5, "magnetic_order": "antiferromagnetic", "kind_of_order_is_decided_in_this_method": false}, "notes_on_the_results": {"notes": ["Spin–orbit coupling doesn't change the gap in r²SCAN+rVV10 on this structure, and so is taken not to change HSE06's.", "The remaining notes are on the crystal's structure and ground state.", "The magnetic order is undecided, since the lowest states are too close to rank with confidence.", "The gap depends on the order: in r²SCAN+rVV10 and on the same k-points, another state, with a net moment of 1.0 μB per formula unit, has a gap that is 0.11 eV narrower."]}, "run_times": {"this_property": ["HSE06 single point with band energies (32 atoms, 12 k-points, bands at 10 k-points, spin-polarised): 2.6 min on 32 vCPUs (Intel Xeon)."]}}